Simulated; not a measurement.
{"material": "amorphous Hf₀.₇Mg₀.₃O₁.₇ on monolayer WSe₂", "family": "amorphous insulators on monolayer channels", "design": {"channel": "WSe2", "host": "Hf", "guest": "Mg", "share": 0.3, "nitrogen": 0}, "what": "band alignment of amorphous Hf₀.₇Mg₀.₃O₁.₇ and monolayer WSe₂, as the mean of 16 stacks", "method": "A stack is periodic, with one perfect trigonal prismatic sheet of 12 formula units between the two faces of a film of the insulator. The film was melted and quenched alone by the learned potential PET-MAD, with every mass set to 25 u, and four hydrogens on each face, which extra anions balance (two H₂O in an oxide). Restraints kept it within 21 Å, the anions apart, and each hydrogen on an anion near its face. That potential, with D3's dispersion, laid the sheet on the film and set the stack's height. Then r²SCAN+rVV10 relaxed its atoms for up to about eight steps at Γ, and r²SCAN at one other k-point lined up the sheet and the film's middle by the potentials at their atoms. The insulator's edges are medians over 6 cells of the glass alone, which PET-MAD quenched and r²SCAN relaxed. They are from PBE0 with 1/ε∞ of exact exchange, in one snapshot of PET-MAD's zero-point and 300 K vibrations. The sheet is cut from the 2H crystal, as r²SCAN+rVV10 relaxes that. Its edges are the free sheet's in HSE06, each moved as spin–orbit coupling moves r²SCAN's. The code is our DFT code, but for the crystal, the spin–orbit shifts and the glass's ε∞, which are VASP's. The optical permittivity is from r²SCAN in VASP.", "check_against_measurements": {"summary": "This method failed its check, against 20 barriers for holes by photoemission on MoS₂ and WS₂ of one or more layers. A change of insulator was 1.31 eV off (root mean square), where 0.5 was allowed and predicting no change gives 1.28. The values were 1.0 eV off, and the worst, one each of TiO₂ and ZnO, 2.5 eV. Three changes of channel on silica were 0.95 eV off, against 0.57. Six conduction edges by internal photoemission were from 0.4 eV too low to 1.4 eV too high. These figures are from before hydrogen was tethered to the anions in the melt. The channel's gap, which the barrier for electrons subtracts, is unchecked, as are the density, the permittivity and the bonds.", "properties": {}}, "caveats": ["The barriers rest on the dipoles of the film's faces, which the potential and the assumed amount of hydrogen set, and the standard errors leave that out. The potential feels no long-range field, and nothing keeps a film unpolarised. So a stack's barriers are for the film's middle, between faces whose own can differ by 2 eV. An insulator that is grown on a sheet may meet it quite differently, and its screening of the sheet's gap isn't included.", "A stack has a gap if r²SCAN gives it over 0.3 eV at its one k-point. The others are averaged in, and the mean is unsound if they are the majority.", "By our own rule, a cell is partly crystallised if its cations' strongest Bragg peak is over half a perfect crystal's. Glassy ones have 0.15 to 0.4 of it, and some lie between.", "The hybrid's gaps of these glasses can miss those of real films by about 2 eV either way. Silica's is 9.9 eV against a measured 8.9 (Afanas'ev and Stesmans, 2000).", "The quick quench leaves defects in some films, such as molecules of water, or silicon with under four anions."], "percent_of_stacks_with_a_gap": 100.0, "channel_gap_ev": 1.763, "values": {"electron_barrier_ev": 1.982, "hole_barrier_ev": 2.342, "insulator_gap_ev": 6.087, "density_g_cm3": 8.001, "optical_permittivity": 3.912}, "standard_errors_of_sampling": {"electron_barrier_ev": 0.137, "hole_barrier_ev": 0.116, "insulator_gap_ev": 0.141, "density_g_cm3": 0.097, "optical_permittivity": 0.044}, "standard_deviation_between_stacks_ev": 0.36, "with_the_glass_edges_from": {"r2scan": {"electron_barrier_ev": 1.413, "hole_barrier_ev": 1.478}, "hse06": {"electron_barrier_ev": 1.742, "hole_barrier_ev": 2.196}, "dielectric_dependent_pbe0_at_rest": {"electron_barrier_ev": 2.127, "hole_barrier_ev": 2.649}}, "partly_crystallised_but_counted_with_the_rest": {"stacks": "0 of 16", "cells_of_the_glass": "0 of 6"}, "estimate_for_four_sheets": {"how": "No such stack was calculated. Four free sheets' edges are placed by the potentials at their outermost sheet's atoms, in the monolayer's line-up. They are from a 6×6 k-mesh, which can widen the gap by about 0.1 eV.", "electron_barrier_ev": 2.098, "hole_barrier_ev": 2.399, "channel_gap_ev": 1.59}, "definitions": "The barrier for holes is the channel's valence edge less the insulator's, and that for electrons is the insulator's conduction edge less the channel's. By our own rule, the glass's valence edge passes over one filled level for every 20 anions, which in oxides usually puts it 0.2 to 0.7 eV under the highest, and with nitrogen can put it further. Its conduction edge passes over up to as many empty levels that are spread over fewer than ten atoms.", "run_times": ["r²SCAN and HSE06 on the channel in our DFT code, 2 runs (3 to 12 atoms): 24 to 45 s each on 16 vCPUs (AMD EPYC, Intel Xeon).", "melt, quench and vibrations of the glass with PET-MAD, 6 runs (108 atoms): 838 to 2,374 s each on 4 vCPUs (AMD EPYC, Intel Xeon).", "r²SCAN relaxation of the glass in our DFT code, 6 runs (108 atoms): 96 to 877 s each on 16 vCPUs (AMD EPYC).", "levels of the glass in our DFT code, once with HSE06 and twice with dielectric-dependent PBE0, 6 runs (108 atoms): 447 to 866 s each on 16 vCPUs (AMD EPYC).", "melt and quench of the film with PET-MAD, 16 runs (139 atoms): 1,595 to 2,445 s each on 4 vCPUs (AMD EPYC).", "relaxation of the sheet on the film with PET-MAD and D3, 16 runs (175 atoms): 423 to 785 s each on 4 vCPUs (AMD EPYC).", "r²SCAN+rVV10 relaxation of the stack in our DFT code, 16 runs (175 atoms): 116 to 274 s each on 16 vCPUs (AMD EPYC, Intel Xeon)."]}